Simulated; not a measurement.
{"formula": "Hf2Pd3Au", "space_group": "P4mm", "property": "plasma frequency and Fermi velocity", "method": {"name": "r²SCAN", "program": "The DFT code and BoltzTraP2 26.3.1", "known_error": "In our tests on 28 metals, its plasma frequencies missed the measured ones by 13% in the median and were mostly too high, most of all in the magnets Fe and FeSn, at 1.7 and 2.6 times the measured."}, "notes": ["BoltzTraP2 interpolated the bands from 192 irreducible k-points. The sums over the Fermi surface are at 300 K, without spin–orbit coupling. The plasma frequency is Drude's, unscreened. All electrons are taken to have one mean free path λ, which isn't calculated. Correlations that make electrons heavier are left out."], "values": {"plasma_frequency_eV": 4.2, "rms_fermi_velocity_1e5_m_per_s": 6.44, "resistivity_times_mean_free_path_1e-16_ohm_m2": 18.4, "lowest_plasma_frequency_eV": 3.52, "highest_plasma_frequency_eV": 4.5, "resistivity_times_mean_free_path_along_best_axis_1e-16_ohm_m2": 15.7, "resistivity_times_mean_free_path_along_worst_axis_1e-16_ohm_m2": 27.8}, "structure": {"cell": {"a": 3.45, "c": 8.66}, "sites": [["Hf", "1a", 0, 0, 0], ["Hf", "1b", 0.5, 0.5, 0.488], ["Pd", "1a", 0, 0, 0.3294], ["Pd", "1a", 0, 0, 0.6527], ["Pd", "1b", 0.5, 0.5, 0.1533], ["Au", "1b", 0.5, 0.5, 0.8269]], "relaxed_in": "r²SCAN", "starting_structure": "a calculated one from the Open Quantum Materials Database"}, "ground_state": {"method": "r²SCAN", "program": "dft", "energy_above_hull_meV_per_atom": 0, "magnetic_order": "none"}, "notes_on_the_results": {"notes": ["The plasma frequency is 4.50 eV in the ab plane and 3.52 along c, with a root mean square of 4.20. On their own k-mesh, these sums have 0.28 states per eV and atom at the Fermi level.", "The resistivity times λ is 15.7 × 10⁻¹⁶ Ω m² in the ab plane and 27.8 along c, with a harmonic mean of 18.4."]}, "run_times": {"this_property": ["r²SCAN single point with band energies, 3 runs (6 atoms, 432 k-points): from 21 s (bands at 84 k-points) to 49 s (bands at 320 k-points) on 4 vCPUs (AMD EPYC), summing to 99 s.", "BoltzTraP2, band interpolation and Boltzmann transport, 2 runs (6 atoms, 3 bands): 6 s (84 irreducible k-points) and 7 s (192 irreducible k-points) on 4 vCPUs (Intel Xeon).", "Together these used 7.5 vCPU-minutes."]}}